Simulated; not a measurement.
{"formula": "LaCrSb3", "space_group": "Pbcm", "property": "band gap", "method": {"name": "HSE06, without phonons or spin–orbit coupling", "program": "dft", "known_error": "In our tests HSE06 closed several narrow gaps, of up to 0.3 eV, and an optical one of 0.75 eV. A zero can also be false where the real crystal has a lower symmetry."}, "notes": ["The run keeps the crystal's symmetry, so it could miss a gap that needs orbitals or charges to order.", "The remaining notes are on the crystal's structure and ground state.", "r²SCAN puts the magnetic metals Cr, Fe and Co too low in energy beside many of their compounds, so one that has been made can seem unstable, most of all where that element is among its competing phases.", "r²SCAN+rVV10 can give a metal moments that are too large, or that the real one lacks, and can choose the wrong order."], "caution": "The crystal's structure or ground state is in some doubt; see the notes after the results.", "values": {"band_gap_eV": 0.0}, "measured": ["Measured: band gap 0 eV (metallic, no gap)."], "structure": {"cell": {"a": 13.405, "b": 6.248, "c": 6.183}, "sites": [["La", "4d", 0.1904, 0.004, 0.25], ["Cr", "4c", 0.5901, 0.25, 0], ["Sb", "4c", 0.9987, 0.25, 0], ["Sb", "4d", 0.2814, 0.5006, 0.25], ["Sb", "4d", 0.4356, 0.1083, 0.25]], "relaxed_in": "r²SCAN+rVV10", "starting_structure": "a calculated one from the Materials Project"}, "ground_state": {"method": "r²SCAN+rVV10", "program": "dft", "energy_above_hull_meV_per_atom": 25, "band_gap_eV": 0.0, "band_gap_with_spin_orbit_eV": 0.0, "magnetic_order": "antiferromagnetic"}, "notes_on_the_results": {"notes": ["The remaining notes are on the crystal's structure and ground state.", "In its magnetic order, a distortion shifts atoms by up to 0.08 Å, which is averaged out in the structure that is given."]}, "run_times": {"this_property": ["HSE06 single point with band energies (40 atoms, 9 k-points, bands at 3 k-points, spin-polarised): 35 min on 32 vCPUs (AMD EPYC).", "HSE06 single point (40 atoms, 9 k-points, spin-polarised): 28 min on 32 vCPUs (AMD EPYC).", "Together these used 33 vCPU-hours."]}}